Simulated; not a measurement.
{"formula": "ZrS", "space_group": "P6_3/mmc", "property": "orbital make-up of the electronic states", "method": {"name": "r²SCAN, with Löwdin's projections of the states", "program": "our DFT code", "known_error": "In our tests on 61 crystals, our DFT code and VASP agreed within 0.05 eV on a centre and 1 point on a share nine times in ten, but another choice of orbitals often changes a share by 10 to 60% of itself, and typically moves a centre by 0.1 eV, or by 0.3 for an early metal's d and 0.7 for a metal's p."}, "notes": ["Our DFT code projects the states on free atoms' orbitals, made orthogonal by Löwdin's method, and our own script averages over energy, so counts and shares are approximate.", "A shell's centre is the mean energy of the middle 80% of its filled states, over all its element's atoms, and its marks are the means around their 10% and 90% points. Its count includes its share of the bonds, so a formally empty shell has one too.", "Energies are from the Fermi level, and states are counted down to −17 eV. A shell may have gaps between its marks, so its centre is a mean and needn't be a level. Weight in a distant band can pull a mark far out, and the centre too.", "Densities of states are of both spins, and are converged to about 5%, except beside narrow peaks and in dips. Those at the Fermi level are averaged over about 0.1 eV, so beside a steep edge they take in its tail.", "The rest of the states lies in shells that aren't named, such as most elements' outer s, or in no orbital, as between the atoms. Most metals' empty p shells aren't projected on, so their neighbours' counts and shares take in part of that weight."], "structure": {"cell": {"a": 3.403, "c": 7.069}, "sites": [["Zr", "2a", 0, 0, 0], ["S", "2c", "1/3", "2/3", 0.25]], "relaxed_in": "r²SCAN", "starting_structure": "a calculated one from the Alexandria database"}, "values": {"filled_shells": {"Zr 4d": {"electrons_per_atom": 3.2, "centre_eV": -3.15, "lower_mark_eV": null, "upper_mark_eV": -0.5}, "S 3p": {"electrons_per_atom": 4.5, "centre_eV": -5.44, "lower_mark_eV": -6.9, "upper_mark_eV": -3.8}}, "states_at_the_fermi_level_per_eV_per_atom": 0.42, "mean_states_per_eV_per_atom_in_ranges_from_the_fermi_level": {"−1.5 to 0 eV": 0.5, "−0.3 to 0 eV": 0.31, "0 to 0.3 eV": 0.38, "0 to 1.5 eV": 0.58}, "shares_at_the_fermi_level_percent": {"Zr 4d": 88, "S 3p": 6, "the rest": 6}, "states_at_the_fermi_level_per_eV_per_atom_of_its_element": {"Zr 4d": 0.74, "S 3p": 0.048}}, "ground_state": {"method": "r²SCAN", "program": "our DFT code", "energy_above_hull_meV_per_atom": 104, "magnetic_order": "none"}, "notes_on_the_results": {"notes": ["Part of Zr 4d lies far down, among the s bands, which pull its lower mark down to −9.3 eV, so that isn't given as a value.", "Within 1.5 eV of the Fermi level the density of states, per eV and atom and averaged over about 0.1 eV, is highest (0.75) at +1.30 eV. Within 1.5 eV of the Fermi level it is lowest (0.25) at −0.25 eV.", "The remaining notes are on the crystal's structure and ground state.", "The crystal lies 104 meV per atom above another structure of this formula, one built by analogy with a form of HfS, in space group P-6m2."]}, "run_times": {"this_property": ["Our DFT code, r²SCAN single point with density of states (4 atoms, 720 k-points, 4,840-point k-mesh for the density of states): 13 s on 4 vCPUs (AMD EPYC)."]}}